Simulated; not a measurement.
{"formula": "Mn2TiSi", "space_group": "P4/mmm", "property": "magnetic ground state among collinear orders", "method": {"name": "r²SCAN", "program": "dft", "known_error": "On metals of V to Ni other than oxides and halides in our tests, it told rightly whether a magnet has a net moment or is an antiferromagnet in 82 of 96, made strong magnets' net moments 14% too large on average, and gave moments to 13 of 22 that have no magnetic order. Its competing phases and elements may have used any of our builds. Put on one zero, their energies agreed within 0.13 meV per atom in nine of ten, but about one magnetic run in fifty ended in another state."}, "notes": ["The moments are spins alone, and a site's is that within a sphere whose radius is about 0.4 of its atom's shortest bond.", "Moments that are too large can reverse the polarisation's sign, as they do in iron.", "In our tests r²SCAN made most magnetic metals' net moments too large, a few by over half. A weak moment can be several times too large, and even a large one may not be real."], "caution": "Some of these results are doubtful; see the notes after them.", "values": {"magnetic_order": "ferrimagnetic", "kind_of_order_is_decided_in_this_method": true, "net_moment_μB_per_formula_unit": 3.15, "magnetisation_T": 0.73, "site_moments_μB": {"Mn": 2.14, "Ti": -0.77, "Si": -0.1}, "spin_polarisation_at_fermi_level_percent": -46, "list_of_orders": [{"order": "the ground state's order (spins opposed in all of the Mn–Ti pairs at 2.56 Å, none of the Mn–Mn pairs at 2.77 Å, none at 3.29 Å and none at 3.91 Å)", "energy_meV_per_magnetic_atom": 0}, {"order": "spins opposed in none of the Mn–Mn pairs at 2.77 Å, all at 3.29 Å and none at 3.91 Å (no moment on Ti)", "energy_meV_per_magnetic_atom": 83}, {"order": "spins opposed in 3/4 of the Mn–Ti pairs at 2.56 Å, half of the Mn–Mn pairs at 2.77 Å, none at 3.29 Å and half at 3.91 Å (0.4 μB on Ti)", "energy_meV_per_magnetic_atom": 136}]}, "structure": {"cell": {"a": 3.913, "c": 3.292}, "sites": [["Mn", "2e", 0, 0.5, 0.5], ["Ti", "1a", 0, 0, 0], ["Si", "1c", 0.5, 0.5, 0]], "relaxed_in": "r²SCAN", "starting_structure": "a calculated one from the Open Quantum Materials Database"}, "ground_state": {"method": "r²SCAN", "program": "dft", "energy_above_hull_meV_per_atom": 121}, "notes_on_the_results": {"notes": ["By their coarse meshes of k-points, the list's energies can be several meV off.", "The polarisation is averaged over about 0.1 eV, and is negative since it favours the minority spin.", "Another structure of this formula, one from the Materials Project in space group Fm-3m, lies 31 meV per atom below the crystal.", "This is the lowest state found from 20 collinear starts. The list's distances and energies, per Mn, are from rougher runs with fewer k-points, on the structure relaxed from parallel spins. Some spins of a parallel start turned over by themselves, so there is no relaxed parallel state to compare with. The list leaves out further states, from +141 up."]}}